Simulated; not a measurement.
{"formula": "Rb2Ag2ZrSe2S2", "space_group": "C2", "property": "Bader charges", "method": {"name": "r²SCAN+rVV10, with Bader's analysis of the density", "program": "our DFT code", "known_error": "In our tests on over 100 crystals, our DFT code's and VASP's mean charges of an element differed by 0.01 e in the median, and by about 0.3 e at most, in perchlorates, where our DFT code's match a calculation with all the electrons."}, "notes": ["A Bader charge is not an oxidation state: in a salt it's usually smaller, and in an alloy it also counts how the atoms share the space.", "Our own script averages the atoms' charges, and gives any maximum of the density on a bond between two like atoms of a non-metal or metalloid to those atoms.", "The remaining notes are on the crystal's structure and ground state.", "r²SCAN+rVV10 puts Cu's and Ag's filled d levels too high, so such a compound's gap is typically 0.6 to 1.1 eV too narrow, and can close."], "structure": {"cell": {"a": 6.116, "b": 13.592, "c": 6.098, "beta": 91.16}, "sites": [["Rb", "4c", 0.2544, 0, 0.2669], ["Ag", "2a", 0, 0.7403, 0], ["Ag", "2b", 0, 0.2419, 0.5], ["Zr", "2a", 0, 0.244, 0], ["Se", "4c", 0.2421, 0.3551, 0.2399], ["S", "4c", 0.2226, 0.1376, 0.7771]], "relaxed_in": "r²SCAN+rVV10", "starting_structure": "a calculated one from the Open Quantum Materials Database"}, "values": {"mean_charges_e": {"Rb": 0.83, "Ag": 0.23, "Zr": 1.9, "Se": -0.96, "S": -1.04}, "mean_basin_volumes_Å3": {"Rb": 28.6, "Ag": 22.7, "Zr": 14.3, "Se": 36.3, "S": 32.0}}, "ground_state": {"method": "r²SCAN+rVV10", "program": "our DFT code", "energy_above_hull_meV_per_atom": 33, "magnetic_order": "none"}, "run_times": {"this_property": ["Our DFT code, r²SCAN+rVV10 single point with Bader charges (9 atoms, 144 k-points): 62 s on 4 vCPUs (Intel Xeon)."]}}